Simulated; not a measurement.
{"formula": "Na2AgAlAs2", "space_group": "Ibam", "property": "refractive index and optical absorption", "method": {"name": "r²SCAN by independent particles, moved to HSE06's gap, without excitons, local fields, phonons or spin–orbit coupling", "program": "dft", "known_error": "In our tests on 54 crystals with direct gaps over 1.2 eV, it missed the refractive index measured below the gap by 3% on average, while Abbe numbers were about a quarter too high, and absorption near the edge was often only half the measured."}, "notes": ["The onsets share the error of HSE06's gap. In our tests on 80 compounds of Cu or Ag, HSE06 missed the measured gap by 0.35 eV on average, and was usually too narrow."], "caution": "Some of these results are doubtful; see the notes after them.", "values": {"refractive_index_at_long_wavelengths": 3.02, "electronic_permittivity": 9.12, "refractive_index_at_589_nm": 3.64, "refractive_index_at_589_nm_by_polarisation": {"along a": 3.67, "along b": 3.32, "along c": 3.91}, "birefringence_at_long_wavelengths": 0.294, "birefringence_at_589_nm": 0.584, "abbe_number": null, "onset_of_direct_absorption_at_1_per_μm_eV": 1.37, "onset_above_band_gap_eV": 0.25, "onset_of_direct_absorption_at_10_per_μm_eV": 2.3, "direct_absorption_at_589_nm_per_μm": 4.9, "efficiency_of_an_ideal_solar_cell_0.5_μm_thick_by_direct_absorption_percent": 26.2}, "structure": {"cell": {"a": 5.884, "b": 14.101, "c": 6.111}, "sites": [["Na", "8j", 0.2135, 0.1752, 0], ["Ag", "4a", 0, 0, 0.25], ["Al", "4b", 0.5, 0, 0.25], ["As", "8j", 0.2094, 0.3885, 0]], "relaxed_in": "r²SCAN", "starting_structure": "a calculated one, made by putting other elements into a structure from the Materials Project or the Crystallography Open Database and relaxing it with the learned potential PET-OMat"}, "ground_state": {"method": "r²SCAN", "program": "dft", "energy_above_hull_meV_per_atom": 0, "magnetic_order": "none"}, "notes_on_the_results": {"notes": ["Every transition is moved up by 0.18 eV, which makes the least direct gap 1.12 eV, as in HSE06. That is also its band gap.", "The transition across r²SCAN's least direct gap, at Γ, is allowed: its Kane energy 2|p|²/m is 2.95 eV, as a mean over polarisations (0.00 along a, 0.00 along b and 8.9 along c).", "Some polarisation reaches 1 per μm at 1.15 eV, and at 1.77 eV all of them do, a spread of 0.62 eV. By axis, it is first reached at 1.77 eV along a, 1.69 eV along b and 1.15 eV along c.", "Up to 8 eV, the mean ε₂, smoothed by 0.1 eV, has a peak of 13 at 4.7 eV.", "Light of 589 nm lies above the direct gap, so the index there is the real part of a complex one, which we haven't tested and which can change fast with the wavelength. The mean index rises by 0.2929 from 656 to 486 nm, for an Abbe number of 9.0, which doesn't count, since the crystal absorbs at or near those wavelengths.", "Sunlight (AM1.5G) offers 43.9 mA/cm² above the band gap of 1.12 eV, of which a film 500 nm thick on a mirror, with no reflection at its front, absorbs 34.9. With only the radiative loss of a perfect absorber with that gap, a film's efficiency would be 26.2%.", "The remaining notes are on the crystal's structure and ground state.", "At its size, the gap in r²SCAN is typically 20 to 40% too narrow, by our tests, and can be under half the real one."]}, "run_times": {"this_property": ["HSE06 single point with band energies (12 atoms, 64 k-points, bands at 3 k-points): 31 s on 16 vCPUs (Intel Xeon).", "r²SCAN single point with independent-particle optics (12 atoms, 147 k-points, 119 bands, k·p interpolation between the k-points): 1.9 min on 4 vCPUs (Intel Xeon).", "r²SCAN single point with independent-particle optics (12 atoms, 147 k-points, 1 k-point for the optics, 18 empty bands): 33 s on 4 vCPUs (Intel Xeon).", "Together these used 18 vCPU-minutes."]}}